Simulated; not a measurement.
{"formula": "V3Cr2Rh", "space_group": "P4/mmm", "property": "magnetic moments under pressure", "method": {"name": "r²SCAN, from cells of slightly less and more volume with the shape and atoms relaxed, at 0 K", "program": "dft", "known_error": "In our tests of r²SCAN on three strongly magnetic metals, the net moment's fall with pressure was within 12% of the measured one in two of them, but three times too small in YFe₂, and in 29 crystals whose d ln m/d ln V was 1 or more, another meta-GGA found no magnetic order in half, and typically differed by a factor of two in the rest."}, "notes": ["r²SCAN can give V, Cr or Mn moments that are too large, or that the real metal lacks, and may then make it far too soft. In one test, on ten metals in which a third or more of the atoms were of those elements and had at least 1 μB, three bulk moduli were 24 to 43% below the measured ones, and the rest within 18%.", "The remaining notes are on the crystal's structure and ground state.", "r²SCAN puts the magnetic metals Cr, Fe and Co too low in energy beside many of their compounds, so one that has been made can seem unstable, most of all where that element is among its competing phases.", "r²SCAN can give a metal moments that are too large, or that the real one lacks, and can choose the wrong order."], "structure": {"cell": {"a": 2.95, "c": 8.962}, "sites": [["V", "1a", 0, 0, 0], ["V", "2g", 0, 0, 0.3225], ["Cr", "2h", 0.5, 0.5, 0.1652], ["Rh", "1d", 0.5, 0.5, 0.5]], "relaxed_in": "r²SCAN", "starting_structure": "a calculated one from the Alexandria database"}, "values": {"log_moment_slope_with_log_volume": 5.31, "hydrostatic_bulk_modulus_GPa": 147}, "ground_state": {"method": "r²SCAN", "program": "dft", "energy_above_hull_meV_per_atom": 71, "magnetic_order": "ferrimagnetic"}, "notes_on_the_results": {"notes": ["With 2% less and more volume (steps of 0.02 in ln V), and the shape and atoms relaxed, in the same magnetic order, the pressure changes by +3.03 and −2.84 GPa, which is a bulk modulus of 147 GPa. Each 1% of volume changes a by 0.33% and c by 0.34%.", "The integral of the spin density's size, which is 1.20 μB per atom, changes by −11.44% when squeezed and by +9.82% when stretched, so d ln m/d ln V is 5.31. The net moment changes by −0.045 and +0.029 μB per formula unit."]}, "run_times": {"this_property": ["r²SCAN relaxation in a fixed cell, 5 runs (6 atoms, 1,152 k-points, spin-polarised): from 13 s (2 steps) to 20 s (4 steps) on 16 vCPUs (Intel Xeon), summing to 87 s."]}}